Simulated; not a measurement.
{"formula": "CuAlBr4", "space_group": "P-42c", "property": "self-trapping of a carrier as a small polaron", "of": {"carrier": "electron"}, "method": {"name": "r²SCAN+rVV10 supercell at one k-point, searched from several distortions in PBEsol, with the carrier's self-interaction avoided by taking its energy from an orbital of the distorted, neutral cell and its forces from a run with a twentieth of it, and corrected for the cell's size", "program": "VASP 6.6.1, with our DFT code for the permittivities, and pydefect 0.10.1 for the correction", "known_error": "In 34 cases in oxides and halides, of which only three were free holes, it agreed with measurement on whether a carrier traps itself."}, "notes": ["A starting distortion around a single atom was calculated for Al, and for no other element.", "The remaining notes are on the crystal's structure and ground state.", "r²SCAN+rVV10 puts Cu's and Ag's filled d levels too high, so such a compound's gap is typically 1 to 2 eV too narrow, and can close."], "structure": {"cell": {"a": 5.617, "c": 10.573}, "sites": [["Cu", "2e", 0, 0, 0], ["Al", "2b", 0.5, 0, 0.25], ["Br", "8n", 0.2479, 0.265, 0.6267]], "relaxed_in": "r²SCAN+rVV10", "starting_structure": "a measured one from the Crystallography Open Database"}, "values": {"trapping_energy_eV": 0.0}, "ground_state": {"method": "r²SCAN+rVV10", "program": "our DFT code", "energy_above_hull_meV_per_atom": 0, "magnetic_order": "none"}, "notes_on_the_results": {"notes": ["The supercell has 48 atoms, and its images lie 11.2 Å apart. In that cell, at one mean-value k-point, away from Γ, VASP relaxed one starting distortion with PBEsol, and then with r²SCAN+rVV10 the lowest that stayed localised. In r²SCAN+rVV10, at that k-point, the undistorted cell's lowest empty orbital is 60% on Br, 21% on Cu and 19% on Al, counting only what lies within spheres about the atoms, which would miss much of it if it is s-like. The electron's level is the energy of the lowest empty orbital of the distorted, neutral cell.", "A localised electron is only metastable, and costs 0.04 eV more than a free one at the conduction-band bottom. So the trapping energy is given as 0, though that cost is within this method's error. Its level lies 1.37 eV below that edge, and the distortion costs 1.41 eV.", "33% of its orbital is on one Al, with 52% in all on four Br nearby. The Al's 4 bonds to Br, of 2.32 Å, lengthen by between 0.16 and 0.25 Å. At one Br, the angle between its two bonds closes from 108° to 92°.", "These energies already include pydefect's correction for the cell's small size, mostly for the ions' polarisation beyond it. It lowers the electron's energy by 0.12 eV and deepens its level by 0.26 eV, but those parts depend on the supercell, and only the totals belong to the crystal. The correction uses a high-frequency permittivity of 3.4 to 3.6 by axis, and a static permittivity of 4.6 to 5.6 by axis."]}, "run_times": {"this_property": ["Our DFT code, r²SCAN single point, 2 runs (12 atoms): 8 s (36 k-points) and 15 s (128 k-points) on 4 vCPUs (AMD EPYC).", "Our DFT code, r²SCAN single point with band energies, 2 runs (12 atoms, 36 k-points): 6 s (bands at 6 k-points) and 17 s (bands at 43 k-points) on 4 vCPUs (AMD EPYC).", "Our DFT code, r²SCAN DFPT Γ-point phonons, permittivity and Born charges with their ground state (12 atoms, 75 k-points, further k-points of its own for the field's response): 38 s on 16 vCPUs (AMD EPYC).", "pydefect, finite-size charge corrections, 2 runs: 2 to 3 s each on 4 vCPUs (AMD EPYC)."]}}